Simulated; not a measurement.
{"formula": "CsRbBr2", "space_group": "P4/mmm", "property": "orbital make-up of the electronic states", "method": {"name": "r²SCAN+rVV10, with Löwdin's projections of the states", "program": "our DFT code", "known_error": "In our tests on 61 crystals, our DFT code and VASP agreed within 0.05 eV on a centre and 1 point on a share nine times in ten, but another choice of orbitals often changes a share by 10 to 60% of itself, and typically moves a centre by 0.1 eV, or by 0.3 for an early metal's d and 0.7 for a metal's p."}, "notes": ["Our DFT code projects the states on free atoms' orbitals, made orthogonal by Löwdin's method, and our own script averages over energy, so counts and shares are approximate.", "A shell's centre is the mean energy of the middle 80% of its filled states, over all its element's atoms, and its marks are the means around their 10% and 90% points. Its count includes its share of the bonds, so a formally empty shell has one too.", "Energies are from the valence-band top, and states are counted down to −17 eV. A shell may have gaps between its marks, so its centre is a mean and needn't be a level. Weight in a distant band can pull a mark far out, and the centre too.", "The shares of the highest filled and the lowest empty state are means over any states that are degenerate with them. Those within 0.3 eV can differ, since a flatter band nearby can outweigh that state.", "The empty d shell of Cs isn't projected on, so the other atoms' shares take in part of that weight.", "These states are calculated without spin–orbit coupling, which would split Br 4p, Cs 5p and Rb 4p.", "The remaining notes are on the crystal's structure and ground state.", "The gap of a halide in r²SCAN+rVV10 is typically 25 to 35% too narrow, by our tests."], "caution": "Some of these results are doubtful; see the notes after them.", "structure": {"cell": {"a": 4.164, "c": 8.363}, "sites": [["Cs", "1a", 0, 0, 0], ["Rb", "1b", 0, 0, 0.5], ["Br", "2h", 0.5, 0.5, 0.261]], "relaxed_in": "r²SCAN+rVV10", "starting_structure": "a calculated one from the Alexandria database"}, "values": {"filled_shells": {"Cs 5p": {"electrons_per_atom": 6.0, "centre_eV": -6.77, "lower_mark_eV": -7.1, "upper_mark_eV": -6.4}, "Rb 4p": {"electrons_per_atom": 6.0, "centre_eV": -9.29, "lower_mark_eV": -9.4, "upper_mark_eV": -9.2}, "Br 4p": {"electrons_per_atom": 5.8, "centre_eV": -0.65, "lower_mark_eV": -1.2, "upper_mark_eV": -0.2}}, "shares_within_0.3_eV_of_the_valence_band_top_percent": {"Br 4p": 98, "the rest": 2}, "shares_within_0.3_eV_of_the_conduction_band_bottom_percent": {"Br 4p": 2, "the rest": 98}, "shares_of_the_highest_filled_state_percent": {"Br 4p": 100}, "shares_of_the_lowest_empty_state_percent": {"the rest": 100}}, "ground_state": {"method": "r²SCAN+rVV10", "program": "our DFT code", "energy_above_hull_meV_per_atom": 4, "magnetic_order": "none"}, "notes_on_the_results": {"notes": ["The highest energy at which Cs 5p holds most of the states is −6.33 eV, and the next band begins 4.75 eV above that. The highest energy at which Rb 4p holds most of the states is −9.08 eV, and the next band begins 1.90 eV above that.", "The rest of the states lies in shells that aren't named, such as most elements' outer s, or in no orbital, as between the atoms. At the conduction-band bottom it is so large that the named shells are a poor description. Most metals' empty p shells aren't projected on, so their neighbours' counts and shares take in part of that weight."]}, "run_times": {"this_property": ["Our DFT code, r²SCAN+rVV10 single point with density of states (4 atoms, 108 k-points, 1,183-point k-mesh for the density of states): 34 s on 4 vCPUs (Intel Xeon)."]}}